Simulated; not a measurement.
{"formula": "SrIrAs2", "space_group": "R-3m", "property": "optical response and colour of a metal", "method": {"name": "r²SCAN", "program": "dft", "known_error": "In our tests on 21 metals, its reflectance near 633 nm missed the measured one by 4 percentage points in the median, but by 19 to 28 in copper, TiN and AuAl₂, and in an earlier test by 38 in VN."}, "notes": ["The spectrum is that of independent particles, without local fields or spin–orbit coupling. The free electrons' damping isn't calculated, but taken as 0.1 eV. The transitions between bands are smeared by 0.1 eV, and their lifetimes, which would smooth peaks and dips, are left out.", "A reflectance is a flat surface's at normal incidence, and the colour is that of its mirror reflection in daylight. They and ε are means over polarisations. The film is free-standing and has that mean ε, and the sunlight is AM1.5G. The sphere is far smaller than the wavelength, and a value for a range is a mean over photon energy. The dip is the lowest clear local minimum from 390 to 750 nm, and its place is only rough.", "The lowest plasmon is taken as the first energy at which ε₁ rises through zero with an ε₂ under 2, or under 5 if that zero is sharp. The strongest peak of energy loss can lie far higher. Over 8 eV ε₁ often grazes zero, so the plasmon can be many eV wide, and another zero could have counted. Its energy hasn't been tested against measurement."], "structure": {"cell": {"a": 4.104, "c": 17.393}, "sites": [["Sr", "3a", 0, 0, 0], ["Ir", "3b", 0, 0, 0.5], ["As", "6c", 0, 0, 0.2207]], "relaxed_in": "r²SCAN", "starting_structure": "a calculated one from the Alexandria database"}, "values": {"unscreened_plasma_energy_of_free_electrons_eV": 3.72, "least_unscreened_plasma_energy_over_polarisations_eV": 2.71, "polarisation_of_plasmon_and_onset": "across c", "lowest_plasmon_eV": 16.76, "interband_onset_eV": null, "reflectance_percent": {"450 nm": 35, "550 nm": 37, "633 nm": 36, "650 nm": 35}, "permittivity_at_633_nm": {"ε1": 8.9, "ε2": 10}, "dip_in_reflectance": {"wavelength_nm": 480, "reflectance_percent": 33}, "interband_ε2": {"0.5 eV": 30, "0.75 eV": 30, "1 eV": 13, "1.25 eV": 5.9, "1.5 eV": 5.3, "2 eV": 11, "3 eV": 10, "5 eV": 9.8}, "colour_CIELAB": {"L*": 67, "a*": 2, "b*": 3, "C*": 3}, "sunlight_absorbed_by_an_opaque_piece_percent": 58, "daylight_through_a_10_nm_film_percent": 39, "width_of_hyperbolic_range_eV": 0.0, "absorption_of_a_small_sphere_in_water_um2_per_um3": {"400 to 700 nm": 12, "700 to 1350 nm": 11}, "mean_interband_ε2_from_800_to_2500_nm": 16}, "ground_state": {"method": "r²SCAN", "program": "dft", "energy_above_hull_meV_per_atom": 99, "magnetic_order": "none"}, "notes_on_the_results": {"notes": ["The free electrons' plasma energy is 3.72 eV (4.1 across c and 2.7 along c). The plasmon is given for light polarised across c, where the crystal conducts best. That polarisation's ε₁ first rises through zero at 1.35 eV, but with an ε₂ of 7.2 that is too damped to count as a plasmon. The lowest zero that is sharp, or has little loss, is the plasmon at 16.76 eV.", "Up to 8 eV, the mean ε₂ of the transitions between bands has local peaks of 33 at 0.6 eV, 12 at 2.1 eV, 11 at 3.3 eV and 11 at 5.7 eV. For light polarised across c, the ε₂ of the transitions between bands is already over 1 at 0.3 eV, the lowest energy that is looked at, so no onset is given. A clear window, in which it stays under 1 just above the plasmon, is looked for only where the plasmon lies under 5 eV.", "At 633 nm, by axis, ε is 9.6 + 13i across c and 7.6 + 4.7i along c. Depending on the polarisation, it reflects 41% across c and 27% along c, a contrast of 15 points by the unrounded values.", "Between 0.5 and 5 eV, a small sphere of it in water absorbs with its most prominent peak at 1.27 eV, where its cross-section for each volume is 20 μm² per μm³ and ε is −1.6 + 4.9i for the polarisation that absorbs most. By 5 eV that cross-section has risen further, to 35. The sphere's plasmon needs ε₁ near −3.5 and a small ε₂.", "From 5.74 eV to 7.06 eV, ε₁ is negative for one polarisation and positive for another, and that is the widest of several such stretches. But to count as hyperbolic it has to be larger in size than ε₂ in both, and no such range is 0.05 eV wide. Within that stretch it comes nearest at 6.88 eV, where ε is −3.6 + 7.1i across c and 3.9 + 9.4i along c.", "The remaining notes are on the crystal's structure and ground state.", "Another structure of this formula, one from Alexandria in space group Cmcm, lies 45 meV per atom below the crystal."]}, "run_times": {"this_property": ["r²SCAN single point with independent-particle optics (4 atoms, 864 k-points, 64 bands, k·p interpolation between the k-points): 18 s on 4 vCPUs (AMD EPYC)."]}}